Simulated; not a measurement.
{"formula": "Ca2NbWN5", "space_group": "Cmc2_1", "property": "lattice thermal conductivity", "of": {"temperature_K": 600}, "method": {"name": "the phonons' Boltzmann equation with three-phonon, four-phonon and isotope scattering, and wave-like tunnelling between branches, on forces from r²SCAN", "program": "The DFT code, phono3py 4.13 and FourPhonon 1.3, with our own scripts for the force constants", "known_error": "In our test of r²SCAN near 300 K on 7 crystals with such strongly damped phonons, it was typically a factor of 1.4 from the measured value, and mostly too low."}, "notes": ["The crystal is taken as perfectly ordered, and any mixing of its elements on one kind of site, as in a solid solution, would usually lower the conductivity, and greatly if their masses differ widely.", "The conductivity is a mean over directions, for the perfect lattice as it is at 0 K, whether or not that survives to this temperature.", "The force constants were fitted to the forces in 78 randomly displaced supercells, with Born charges found by perturbation theory with r²SCAN.", "The strongest bonds set the cubic forces' share, which says little of a loosely held atom.", "The carriers' medians are weighted by the heat that each mode carries, and that of the free path needn't be the product of the other two. These medians follow whichever modes still carry the heat, so more scattering can raise them.", "The carriers' speed along a direction is only its part that way, and the figures that name no direction are of the mean.", "Branches are counted from the lowest at each wavevector.", "The phonons' mesh has 390 wavevectors, and a listed mode's share of the heat is that of all its equivalent wavevectors together. The modes nearest Γ also stand for the longer waves that the mesh misses, so their shares, and those of the lowest frequencies, depend on the mesh.", "Tunnelling between branches is in the conductivity, and is left out of the shares of the heat and of the medians.", "Wavevectors q are in the reciprocal axes of the conventional cell.", "The values leave out spin–orbit coupling.", "The remaining notes are on the crystal's structure and ground state.", "The gap in r²SCAN is typically 20 to 30% too narrow, by our tests."], "caution": "Some of these results are doubtful; see the notes after them.", "structure": {"cell": {"a": 3.298, "b": 13.641, "c": 10.892}, "sites": [["Ca", "4a", 0, 0.0937, 0], ["Ca", "4a", 0, 0.1448, 0.3408], ["Nb", "4a", 0, 0.2271, 0.6178], ["W", "4a", 0, 0.4465, 0.2276], ["N", "4a", 0, 0.0441, 0.6389], ["N", "4a", 0, 0.2778, 0.0076], ["N", "4a", 0, 0.3137, 0.261], ["N", "4a", 0, 0.3587, 0.6596], ["N", "4a", 0, 0.4961, 0.8764]], "relaxed_in": "r²SCAN", "starting_structure": "a calculated one from the Alexandria database"}, "values": {"conductivity_W_per_m_K": 2.5, "conductivity_by_axis_W_per_m_K": {"a": 4.5, "b": 1.4, "c": 1.7}, "isotopically_pure_conductivity_W_per_m_K": 2.5, "conductivity_in_100_nm_grains_W_per_m_K": 2.3, "conductivity_by_axis_within_one_100_nm_grain_W_per_m_K": {"a": 4.1, "b": 1.3, "c": 1.4}, "frequency_below_which_heat_is_carried_in_100_nm_grains_cm-1": {"50%": 85, "90%": 282}, "percent_of_heat_by_the_lowest_three_branches_in_100_nm_grains": 46, "lattice_thermal_diffusivity_mm2_per_s": 0.91, "isochoric_heat_capacity_MJ_per_m3_K": 2.79, "heat_carriers": {"median_free_path_nm": 6.9, "median_speed_km_per_s": 2.6, "median_lifetime_ps": 2.7, "percent_of_heat_capacity_that_carries_half_the_heat": 1.8}, "heat_carriers_along_the_best_direction": {"median_speed_km_per_s": 2.3, "median_lifetime_ps": 1.9, "percent_of_heat_capacity_that_carries_half_the_heat": 2.2}, "heat_carriers_along_the_worst_direction": {"median_speed_km_per_s": 1.8, "median_lifetime_ps": 3.0, "percent_of_heat_capacity_that_carries_half_the_heat": 0.37}, "frequency_below_which_heat_is_carried_cm-1": {"50%": 75, "90%": 240}, "percent_of_heat_by_frequency_cm-1": {"0 to 50": 31, "50 to 100": 32, "100 to 150": 16, "150 to 200": 7, "200 to 250": 4, "250 to 300": 1, "300 to 350": 1, "350 to 400": 1, "400 to 450": 1, "over 450": 5}, "percent_of_heat_by_branch": {"1": 18, "2": 19, "3": 15, "4": 8, "5": 6, "6": 4, "7 to 54": 31}, "modes_that_carry_the_most_heat": [{"branch": 3, "at": "q = (0, 0, 1/5)", "equivalent_wavevectors": 2, "frequency_cm-1": 26, "speed_km_per_s": 4.3, "lifetime_ps": 21, "percent_of_heat": 2.4}, {"branch": 2, "at": "q = (0, 0, 1/5)", "equivalent_wavevectors": 2, "frequency_cm-1": 19, "speed_km_per_s": 3.1, "lifetime_ps": 37, "percent_of_heat": 2.3}, {"branch": 1, "at": "q = (1/13, 0, 1/5)", "equivalent_wavevectors": 4, "frequency_cm-1": 28, "speed_km_per_s": 3.1, "lifetime_ps": 14, "percent_of_heat": 2.0}, {"branch": 2, "at": "q = (1/13, 0, 1/5)", "equivalent_wavevectors": 4, "frequency_cm-1": 35, "speed_km_per_s": 3.6, "lifetime_ps": 11, "percent_of_heat": 1.9}, {"branch": 2, "at": "q = (1/13, 0, 0)", "equivalent_wavevectors": 2, "frequency_cm-1": 29, "speed_km_per_s": 4.0, "lifetime_ps": 14, "percent_of_heat": 1.9}, {"branch": 3, "at": "q = (1/13, 0, 1/5)", "equivalent_wavevectors": 4, "frequency_cm-1": 54, "speed_km_per_s": 4.9, "lifetime_ps": 5.5, "percent_of_heat": 1.9}, {"branch": 3, "at": "q = (1/13, 0, 0)", "equivalent_wavevectors": 2, "frequency_cm-1": 48, "speed_km_per_s": 5.4, "lifetime_ps": 6.9, "percent_of_heat": 1.8}, {"branch": 1, "at": "q = (1/13, 0, 0)", "equivalent_wavevectors": 2, "frequency_cm-1": 23, "speed_km_per_s": 3.0, "lifetime_ps": 21, "percent_of_heat": 1.7}], "heat_capacity_weighted_anharmonic_linewidth_percent_of_frequency": 4.9, "cubic_forces_at_classical_thermal_displacements_percent_of_harmonic": 21, "four_phonon_percent_of_heat_carrying_phonons_scattering": 8, "tunnelling_percent_of_conductivity": 22}, "ground_state": {"method": "r²SCAN", "program": "dft", "energy_above_hull_meV_per_atom": 41, "magnetic_order": "none"}, "notes_on_the_results": {"notes": ["The conductivity would be 8% higher without four-phonon scattering, and 3% lower in the relaxation-time approximation.", "Our own correction for the longest sound waves, which phono3py's mesh samples poorly, gives 8% of the conductivity.", "The grains' walls are taken to scatter every phonon. The conductivity in grains includes 0.55 W/(m K) of tunnelling, which was calculated again with the walls' scattering added to the modes' widths. The values by axis within one grain include tunnelling.", "Tunnelling isn't calculated again for the mean values without four-phonon scattering and with one isotope of each element, but is held at 0.55 W/(m K).", "By the fitted force constants, the lowest optical mode at Γ is 61 cm⁻¹, moving the atoms mostly along a, with 39% of its kinetic energy on W, 35% on Nb, 14% on Ca and 13% on N; and the lowest mode of the waves that double the cell, at q = (0, 0, 1/2), is 40 cm⁻¹, moving the atoms mostly along a, with 42% of its kinetic energy on W, 26% on Nb, 18% on Ca and 15% on N. Under 40 cm⁻¹ the fit can be off by tens of cm⁻¹, and can hide a weak instability. A mode can be low because its atoms are heavy, so these shares needn't show which atom is held most loosely.", "At 600 K its phonons are strongly damped. Heat then also shifts their frequencies, which is left out, and can change the value by a third or more.", "A separate calculation of its harmonic spectrum, by frozen waves, found no imaginary mode at its own wavevectors."]}, "run_times": {"this_property": ["Drawing of randomly displaced supercells: 2 s on 4 vCPUs (AMD EPYC).", "r²SCAN single point, 18 runs: from 17 s (54 atoms, 4 k-points) to 26 s (90 atoms, 2 k-points) on 4 vCPUs (AMD EPYC), summing to 6.5 min.", "r²SCAN single point, 64 runs: from 6 s (54 atoms, 2×2×2 k-mesh) to 23 s (90 atoms, 2×2×2 k-mesh) on 16 vCPUs (AMD EPYC), summing to 14 min.", "r²SCAN DFPT permittivity and Born charges with their ground state (18 atoms, 80 k-points, further k-points of its own for the field's response): 23 s on 16 vCPUs (AMD EPYC).", "phono3py and FourPhonon, phonon Boltzmann transport with three-phonon scattering and randomly sampled four-phonon processes, after a fit of force constants to given forces (18 atoms, 390 three-phonon q-points): 3.9 min on 16 vCPUs (Intel Xeon).", "Together these used 5.2 vCPU-hours."]}}